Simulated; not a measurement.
{"formula": "C12H22O4Pb", "space_group": "P-1", "property": "effective masses", "method": {"name": "r²SCAN+rVV10 without spin–orbit coupling or phonons, as the bare bands' conductivity masses, averaged over each edge's carriers at 300 K", "program": "The DFT code and BoltzTraP2 26.3.1"}, "notes": ["The layers lie in the ab plane.", "A carrier's mass is the harmonic mean over directions.", "The distance to the next band is the least at one k-point, among the states within 0.1 eV of the edge.", "A density-of-states mass gives the effective density of states at 300 K, and can lie under the conductivity mass where a band isn't parabolic.", "Spin–orbit coupling on its heavy atoms can change the masses markedly.", "Values are capped at 50 mₑ. A heavier mass is only rough, and the interpolation's noise can make it far too light.", "Coordinates of k are in the reciprocal axes of the conventional cell.", "The remaining notes are on the crystal's structure and ground state.", "The gap in r²SCAN+rVV10 is typically 20 to 30% too narrow, by our tests.", "With spin–orbit coupling a gap in r²SCAN+rVV10 is usually too narrow, so it needn't be nearer the real one than the gap without."], "caution": "Some of these results are doubtful; see the notes after them.", "values": {"electron_mass_mₑ": 3.1, "electron_masses_by_direction_mₑ": {"at 16° from a": 1.6, "at 17° from b": 3.1, "normal to the ab plane": "over 50"}, "electron_mass_within_layers_mₑ": 2.1, "electron_density_of_states_mass_mₑ": 2.7, "effective_density_of_conduction_states_at_300_K_per_cm3": 1.1e+20, "conduction_bottom_at": "zone-boundary point k = (0, 0, 0.5)", "distance_to_the_next_conduction_band_eV": 0.17, "hole_mass_mₑ": 3.3, "hole_masses_by_direction_mₑ": {"along b": 1.1, "along a": 32, "normal to the ab plane": "over 50"}, "hole_mass_within_layers_mₑ": 2.2, "hole_density_of_states_mass_mₑ": 5.6, "effective_density_of_valence_states_at_300_K_per_cm3": 3.3e+20, "valence_top_at": "near k = (0.31, 0.5, 0.5)", "distance_to_the_next_valence_band_eV": 0.05}, "structure": {"cell": {"a": 4.591, "b": 7.131, "c": 20.38, "alpha": 86.55, "beta": 85.18, "gamma": 89.7}, "sites": [["Pb", "2i", 0.2207, 0.2521, 0.4647], ["H", "2i", 0.05, 0.4367, 0.2256], ["H", "2i", 0.0311, 0.3067, -0.0074], ["H", "2i", 0.111, 0.4504, 0.099], ["H", "2i", 0.1867, 0.8708, 0.9638], ["H", "2i", 0.1269, 0.6909, 0.301], ["H", "2i", 0.1873, 0.208, 0.2261], ["H", "2i", 0.1577, 0.7205, 0.1744], ["H", "2i", 0.2302, 0.8895, 0.8371], ["H", "2i", 0.2343, 0.2175, 0.0999], ["H", "2i", 0.2808, 0.9114, 0.7123], ["H", "2i", 0.2473, 0.9256, 0.2993], ["H", "2i", 0.3073, 0.6355, 0.9659], ["H", "2i", 0.2421, 0.1537, 0.8908], ["H", "2i", 0.2935, 0.9493, 0.1742], ["H", "2i", 0.2844, 0.1714, 0.7651], ["H", "2i", 0.3611, 0.6588, 0.8387], ["H", "2i", 0.3376, 0.1679, 0.6369], ["H", "2i", 0.4228, 0.6867, 0.7127], ["H", "2i", 0.4436, 0.8158, 0.0666], ["H", "2i", 0.3946, 0.379, 0.8929], ["H", "2i", 0.4306, 0.4094, 0.6392], ["H", "2i", 0.4222, 0.4, 0.7645], ["C", "2i", 0.0155, 0.7107, 0.7749], ["C", "2i", 0.0366, 0.3043, 0.0994], ["C", "2i", 0.0864, 0.736, 0.6494], ["C", "2i", 0.1141, 0.7252, 0.963], ["C", "2i", 0.16, 0.7425, 0.8378], ["C", "2i", 0.216, 0.7635, 0.7135], ["C", "2i", 0.2774, 0.7514, 0.4224], ["C", "2i", 0.3221, 0.7794, 0.2991], ["C", "2i", 0.3602, 0.8015, 0.1737], ["C", "2i", 0.4485, 0.2302, 0.8894], ["C", "2i", 0.4816, 0.7331, 0.3611], ["C", "2i", 0.5121, 0.7481, 0.2358], ["O", "2i", 0.1721, 0.9099, 0.4348], ["O", "2i", 0.1705, 0.3269, 0.3495], ["O", "2i", 0.2106, 0.6066, 0.4602], ["O", "2i", 0.2324, 0.7796, 0.5949]], "relaxed_in": "r²SCAN+rVV10", "starting_structure": "a measured one from the Crystallography Open Database"}, "ground_state": {"method": "r²SCAN+rVV10", "program": "dft", "energy_above_hull_meV_per_atom": 56, "magnetic_order": "none"}, "notes_on_the_results": {"notes": ["Electrons, whose edge lies at the zone-boundary point k = (0, 0, 0.5): 1.56 mₑ at 16° from a, 3.13 at 17° from b and 16000 normal to the ab plane, with a harmonic mean of 3.12. Within the layers the mass runs from 1.56 mₑ at 16° from a to 3.13 at 17° from b, with a harmonic mean of 2.08. Their density-of-states mass, with all bands and valleys, is 2.66 mₑ. At the edge's own wavevector, the next band lies 0.26 eV higher. Among the states within 0.1 eV of the edge, that vertical distance falls to about 0.17 eV.", "Holes, whose edge lies at a point near k = (0.31, 0.5, 0.5): 1.14 mₑ along b, 32.3 along a and 8900 normal to the ab plane, with a harmonic mean of 3.30. Within the layers the mass runs from 1.14 mₑ along b to 32.3 along a, with a harmonic mean of 2.20. Their density-of-states mass, with all bands and valleys, is 5.58 mₑ. At the edge's own wavevector, the next band lies 0.19 eV lower. Among the states within 0.1 eV of the edge, that vertical distance falls to about 0.05 eV.", "HSE06 puts the valence top at zone-boundary point k = (0.5, 0.5, 0), so the holes' masses may differ from these."], "on_the_method": {"known_error": "We have no test on bands as narrow as its electrons' and holes', whose masses depend strongly on the functional, and whose real carriers often hop as small polarons."}}, "run_times": {"this_property": ["r²SCAN+rVV10 single point with band energies, 6 runs (78 atoms, 18 k-points): from 12 s (bands at 1 k-point) to 1.7 min (bands at 297 k-points) on 16 vCPUs (AMD EPYC), summing to 5.5 min.", "BoltzTraP2, band interpolation and Boltzmann transport (78 atoms, 4 bands, 568 irreducible k-points): 3 s on 4 vCPUs (AMD EPYC).", "Together these used 88 vCPU-minutes."]}}